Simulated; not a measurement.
{"formula": "Ag2GaAlO4", "space_group": "P-3m1", "property": "orbital make-up of the electronic states", "method": {"name": "r²SCAN, with Löwdin's projections of the states", "program": "our DFT code", "known_error": "In our tests on 61 crystals, our DFT code and VASP agreed within 0.05 eV on a centre and 1 point on a share nine times in ten, but another choice of orbitals often changes a share by 10 to 60% of itself, and typically moves a centre by 0.1 eV, or by 0.3 for an early metal's d and 0.7 for a metal's p."}, "notes": ["Our DFT code projects the states on free atoms' orbitals, made orthogonal by Löwdin's method, and our own script averages over energy, so counts and shares are approximate.", "A shell's centre is the mean energy of the middle 80% of its filled states, over all its element's atoms, and its marks are the means around their 10% and 90% points. Its count includes its share of the bonds, so a formally empty shell has one too.", "What a shell has below the lowest energy that is counted, as in the 2s bands of N, O and F, is left out, so its count can be short.", "Energies are from the valence-band top, and states are counted down to −12 eV, or −17 for Ga 4s. A shell may have gaps between its marks, so its centre is a mean and needn't be a level. Weight in a distant band can pull a mark far out, and the centre too.", "The shares of the highest filled and the lowest empty state are means over any states that are degenerate with them. Those within 0.3 eV can differ, since a flatter band nearby can outweigh that state.", "The remaining notes are on the crystal's structure and ground state.", "r²SCAN puts Cu's and Ag's filled d levels too high, so such a compound's gap is typically 0.8 to 1.5 eV too narrow, and can close."], "caution": "Some of these results are doubtful; see the notes after them.", "structure": {"cell": {"a": 2.931, "c": 12.348}, "sites": [["Ag", "2d", "1/3", "2/3", 0.253], ["Ga", "1a", 0, 0, 0], ["Al", "1b", 0, 0, 0.5], ["O", "2d", "1/3", "2/3", 0.0827], ["O", "2d", "1/3", "2/3", 0.4238]], "relaxed_in": "r²SCAN", "starting_structure": "a calculated one from the Open Quantum Materials Database"}, "values": {"filled_shells": {"Ag 4d": {"electrons_per_atom": 9.7, "centre_eV": -3.3, "lower_mark_eV": -4.9, "upper_mark_eV": -1.5}, "Ga 4s": {"electrons_per_atom": 0.5, "centre_eV": -6.49, "lower_mark_eV": -7.2, "upper_mark_eV": -3.7}, "Ga 4p": {"electrons_per_atom": 0.7, "centre_eV": -4.51, "lower_mark_eV": -6.3, "upper_mark_eV": -2.2}, "Al 3p": {"electrons_per_atom": 0.7, "centre_eV": -4.67, "lower_mark_eV": -6.2, "upper_mark_eV": -2.4}, "O 2p": {"electrons_per_atom": 5.1, "centre_eV": -3.65, "lower_mark_eV": -6.5, "upper_mark_eV": -1.4}}, "shares_within_0.3_eV_of_the_valence_band_top_percent": {"Ag 4d": 51, "O 2p": 40, "the rest": 9}, "shares_within_0.3_eV_of_the_conduction_band_bottom_percent": {"Ag 4d": 22, "O 2p": 13, "Ga 4s": 7, "Ga 4p": 1, "the rest": 57}, "shares_of_the_highest_filled_state_percent": {"Ag 4d": 53, "O 2p": 39, "the rest": 8}, "shares_of_the_lowest_empty_state_percent": {"Ag 4d": 23, "O 2p": 9, "Ga 4s": 9, "the rest": 60}}, "ground_state": {"method": "r²SCAN", "program": "our DFT code", "energy_above_hull_meV_per_atom": 8, "magnetic_order": "none"}, "notes_on_the_results": {"notes": ["The rest of the states lies in shells that aren't named, such as most elements' outer s, or in no orbital, as between the atoms. At the conduction-band bottom it is so large that the named shells are a poor description. Most metals' empty p shells aren't projected on, so their neighbours' counts and shares take in part of that weight."]}, "run_times": {"this_property": ["Our DFT code, r²SCAN single point with density of states (8 atoms, 300 k-points, 2,420-point k-mesh for the density of states): 4 s on 16 vCPUs (AMD EPYC)."]}}